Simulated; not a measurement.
{"formula": "Ba2LaAg5S6", "space_group": "C2/m", "property": "Seebeck coefficient against doping and temperature", "of": {"carriers": "holes"}, "method": {"name": "Boltzmann equation at a constant relaxation time, on HSE06's bands with spin–orbit coupling, as our own script fitted them to its levels and r²SCAN's", "program": "The DFT code and BoltzTraP2 26.3.1", "known_error": "In our only tests with gaps over 1 eV in r²SCAN, on three oxides and TiCoSb, whose gaps reach 2.2 eV, it fell short of all 14 measured coefficients, typically by a third. Our checks add no k-points between the lines that a note describes, so a value can occasionally be off by several times what they show, above all where many bands cross near an edge, as in a supercell."}, "notes": ["Each mass is that of one parabolic band with as many holes and the same conductivity or Seebeck coefficient.", "The values without an axis are for grains of all orientations side by side. In so low a symmetry the axes are the conductivity's principal ones, which are found anew at each doping and temperature.", "While one sign of carrier conducts, the coefficient depends on how the relaxation time changes with energy, and not on its length. The second set of values has scattering in proportion to the density of states, which in doped crystals missed measurements by more, nearly always falling short, and sometimes had the wrong sign.", "Doping only moves the Fermi level in the static crystal's bands, which is crude at 10²¹ per cm³. Phonon drag and polarons are left out, and whether the crystal can be so doped or so heated isn't calculated.", "The remaining notes are on the crystal's structure and ground state.", "r²SCAN puts Cu's and Ag's filled d levels too high, so such a compound's gap is typically 0.6 to 1.1 eV too narrow, and can close."], "caution": "Some of these results are doubtful; see the notes after them.", "values": {"net_doping_per_cm3": [1e+18, 1e+19, 1e+20, 1e+21], "seebeck_coefficient_microvolt_per_K": {"300 K": [509, 314, 144, 50], "600 K": [625, 427, 239, 102], "900 K": [699, 501, 308, 147]}, "seebeck_coefficient_with_scattering_by_density_of_states_microvolt_per_K": {"300 K": [440, 244, 75, 2], "600 K": [542, 345, 157, 30], "900 K": [609, 411, 218, 64]}, "seebeck_coefficient_by_axis_microvolt_per_K": {"best conducting": {"300 K": [510, 315, 145, 43], "600 K": [621, 424, 235, 87], "900 K": [687, 489, 295, 129]}, "second": {"300 K": [504, 309, 148, 52], "600 K": [640, 443, 256, 108], "900 K": [712, 514, 321, 151]}, "third": {"300 K": [null, null, 131, null], "600 K": [null, null, null, null], "900 K": [null, 528, null, 204]}}, "conductivity_over_relaxation_time_1e18_per_ohm_m_s": {"300 K": [0.024, 0.24, 2.0, 11], "600 K": [0.016, 0.16, 1.5, 9.9], "900 K": [0.012, 0.12, 1.2, 9.1]}, "conductivity_over_relaxation_time_by_axis_1e18_per_ohm_m_s": {"best conducting": {"300 K": [0.046, 0.45, 3.9, 20], "600 K": [0.031, 0.31, 2.8, 18], "900 K": [0.022, 0.22, 2.1, 16]}, "second": {"300 K": [0.016, 0.16, 1.3, 8.8], "600 K": [0.011, 0.11, 1.1, 8.1], "900 K": [0.009, 0.09, 0.87, 7.3]}, "third": {"300 K": [null, null, 0.85, null], "600 K": [null, null, null, null], "900 K": [null, 0.051, null, 4.2]}}, "fermi_level_below_the_valence_band_top_eV": {"300 K": [-0.09, -0.03, 0.05, 0.19], "600 K": [-0.25, -0.13, 0.0, 0.17], "900 K": [-0.44, -0.26, -0.08, 0.14]}, "conductivity_mass_in_electron_masses": {"300 K": [1.2, 1.2, 1.4, 2.6], "600 K": [1.7, 1.8, 1.9, 2.8], "900 K": [2.3, 2.3, 2.4, 3.1]}, "seebeck_mass_in_electron_masses": {"300 K": [1.1, 1.1, 1.2, 1.7], "600 K": [1.4, 1.4, 1.4, 1.8], "900 K": [1.6, 1.6, 1.7, 2.0]}, "highest_power_factor_over_relaxation_time_1e10_W_per_m_K2_s": {"300 K": 4.1, "600 K": 11, "900 K": 19}, "doping_at_that_power_factor_per_cm3": {"300 K": 1e+20, "600 K": 5e+20, "900 K": 1e+21}, "seebeck_coefficient_at_that_power_factor_microvolt_per_K": {"300 K": 146, "600 K": 138, "900 K": 147}, "gap_of_these_bands_eV": 2.25}, "structure": {"cell": {"a": 14.033, "b": 4.266, "c": 11.261, "beta": 94.75}, "sites": [["Ag", "2a", 0, 0, 0], ["Ag", "4i", 0.0195, 0, 0.2533], ["Ag", "4i", 0.3563, 0, 0.0358], ["Ba", "4i", 0.251, 0, 0.709], ["La", "2d", 0, 0.5, 0.5], ["S", "4i", 0.1322, 0, 0.4477], ["S", "4i", 0.1581, 0, 0.0996], ["S", "4i", 0.414, 0, 0.2574]], "relaxed_in": "r²SCAN", "starting_structure": "a measured one from the Crystallography Open Database"}, "ground_state": {"method": "r²SCAN", "program": "dft", "energy_above_hull_meV_per_atom": 0, "magnetic_order": "none"}, "notes_on_the_results": {"notes": ["The bands are r²SCAN's, corrected by a fit to HSE06's own levels at 36 k-points. Near the edges the fit misses a point that is left out of it by about 7 meV, on average.", "The bands have a gap of 2.25 eV, against a gap of 1.69 eV in r²SCAN with spin–orbit coupling. HSE06 places f bands only roughly, so these results would be unreliable if the narrow f bands of La lay near a band edge, which this calculation doesn't tell.", "Within 0.3 eV of their top, the valence bands have maxima at Γ (one valley), at the zone-boundary point k = (1, 0, −0.5) (one valley, 0.18 eV lower) and at a point near k = (0.73, 0, 0.28) (2 valleys, 0.24 eV lower). Here k is in the reciprocal axes of the conventional cell. Valleys with a barrier of under 15 meV between them count as one. Where two bands cross, the interpolation can make the crossing look like a valley.", "The sums count the calculated bands' states within 1.2 eV of the band edges, with BoltzTraP2's limit on the Fermi function's argument (fd._FD_XMAX) set to 60. For the second set, our script finds the mean squared velocity at each energy in bins of 0.005 meV, on up to eight randomly shifted k-meshes.", "BoltzTraP2 interpolated the bands from 1,458 k-points that symmetry leaves distinct, and misses further points near the edges by about 1 meV. The crystal's lattice planes lie up to 11.2 Å apart, so each k-point near a band edge was put on a line of 16 across the zone, at right angles to those planes. As a check, the sums were repeated with lines of half as many, and with a Fourier series that is smoother from one line to the next, each time with other random shifts. That changes the given tables of Seebeck coefficients and conductivities by 5% or less, with a coefficient's size taken as at least 86 μV/K and at most 500. Any that it changes by over 5%, or doesn't give, is null, as is an axis's coefficient wherever its conductivity is. So is any mass or power factor that rests on one, or itself changes by over 10%, or whose best doping isn't settled.", "The highest power factor is sought among the dopings of 10¹⁷ to 10²¹ per cm³ that give the coefficient the carriers' own sign, and leave the Fermi level within 0.5 eV of the gap. At 900 K it is still rising at one of those limits."]}, "run_times": {"this_property": ["r²SCAN+SOC single point with band energies, 22 runs (14 atoms, 36 k-points): from 14 s (bands at 6 k-points) to 3.8 min (bands at 87 k-points) on 16 vCPUs, summing to 37 min.", "Gaussian-process model of a hybrid's correction to the bands, 3 runs: 1 s each on 4 vCPUs (Intel Xeon), summing to 3 s.", "HSE06+SOC single point with band energies, 3 runs (14 atoms, 15 k-points, light settings): from 1.7 min (bands at 9 k-points) to 2.4 min (bands at 12 k-points) on 32 vCPUs (AMD EPYC), summing to 5.9 min.", "BoltzTraP2, band interpolation and Boltzmann transport, 3 runs (14 atoms, 11 bands): from 18 s (738 irreducible k-points) to 34 s (1,458 irreducible k-points) on 4 vCPUs (AMD EPYC), summing to 80 s.", "BoltzTraP2, band interpolation and search for valleys (14 atoms, 11 bands, 161 irreducible k-points): 3 s on 4 vCPUs (AMD EPYC).", "Together these used 13 vCPU-hours."]}}